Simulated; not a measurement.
{"formula": "C8H11ClN4S", "space_group": "P-1", "property": "Bader charges", "method": {"name": "r²SCAN+rVV10, with Bader's analysis of the density", "program": "our DFT code", "known_error": "In our tests on over 100 crystals, our DFT code's and VASP's mean charges of an element differed by 0.01 e in the median, and by about 0.3 e at most, in perchlorates, where our DFT code's match a calculation with all the electrons."}, "notes": ["Sites are numbered by element in the order of the structure's list, and are given only where an element's atoms differ by 0.05 e or more.", "A Bader charge is not an oxidation state: in a salt it's usually smaller, and in an alloy it also counts how the atoms share the space.", "Our own script averages the atoms' charges, and gives any maximum of the density on a bond between two like atoms of a non-metal or metalloid to those atoms.", "The remaining notes are on the crystal's structure and ground state.", "In a crystal of molecules, the gap in r²SCAN+rVV10 was typically 35 to 45% narrower than by G₀W₀ in our tests."], "structure": {"cell": {"a": 7.35, "b": 8.519, "c": 9.609, "alpha": 111.3, "beta": 92.18, "gamma": 114.67}, "sites": [["C", "2i", 0.1098, 0.295, 0.4788], ["C", "2i", 0.225, 0.7561, 0.8895], ["C", "2i", 0.2332, 0.7473, 0.033], ["C", "2i", 0.2619, 0.6325, 0.6454], ["C", "2i", 0.2648, 0.9102, 0.1556], ["C", "2i", 0.263, 0.2168, 0.8002], ["C", "2i", 0.2652, 0.0587, 0.006], ["C", "2i", 0.3216, 0.5342, 0.3889], ["H", "2i", 0.0049, 0.222, 0.3666], ["H", "2i", 0.0254, 0.2834, 0.568], ["H", "2i", 0.114, 0.0971, 0.7345], ["H", "2i", 0.2105, 0.2293, 0.4748], ["H", "2i", 0.2022, 0.4953, 0.2936], ["H", "2i", 0.221, 0.6219, 0.0445], ["H", "2i", 0.2751, 0.3449, 0.7915], ["H", "2i", 0.3498, 0.7757, 0.6525], ["H", "2i", 0.3859, 0.1862, 0.7592], ["H", "2i", 0.4026, 0.4503, 0.3468], ["H", "2i", 0.4284, 0.6849, 0.4319], ["N", "2i", 0.1987, 0.6015, 0.7629], ["N", "2i", 0.2302, 0.4941, 0.5109], ["N", "2i", 0.241, 0.915, 0.8779], ["N", "2i", 0.2793, 0.0667, 0.1487], ["S", "2i", 0.2864, 0.2689, 0.0006], ["Cl", "2i", 0.2954, 0.9187, 0.3406]], "relaxed_in": "r²SCAN+rVV10", "starting_structure": "a measured one from the Crystallography Open Database"}, "values": {"mean_charges_e": {"C": 0.57, "H": 0.07, "N": -1.3, "S": 0.13, "Cl": -0.27}, "charges_of_unlike_sites_e": {"C1": 0.3, "C2": 1.06, "C3": 0.05, "C4": 1.25, "C5": 0.67, "C6": -0.15, "C7": 1.05, "C8": 0.33, "H1": 0.08, "H2": 0.08, "H3": 0.06, "H4": 0.04, "H5": 0.06, "H6": 0.09, "H7": 0.1, "H8": 0.1, "H9": 0.06, "H10": 0.06, "H11": 0.04, "N1": -1.34, "N2": -1.31, "N3": -1.29, "N4": -1.28}, "mean_basin_volumes_Å3": {"C": 8.4, "H": 6.2, "N": 14.2, "S": 25.5, "Cl": 29.4}}, "ground_state": {"method": "r²SCAN+rVV10", "program": "our DFT code", "energy_above_hull_meV_per_atom": 242, "magnetic_order": "none"}, "run_times": {"this_property": ["Our DFT code, r²SCAN+rVV10 single point with Bader charges (50 atoms, 100 k-points): 34 s on 16 vCPUs (AMD EPYC)."]}}